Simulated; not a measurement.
{"formula": "Mg2HgZnS4", "space_group": "I-42m", "property": "point defect", "of": {"defect": "Sm on Hg's site"}, "method": {"name": "HSE06 supercell at one k-point, with the atoms held where r²SCAN left them after a search in PBEsol, and corrected for its size, with the 4f electrons of Sm held in the core, as many as Sm³⁺ has", "program": "VASP 6.6.1, with our DFT code for the band gap and the permittivities, and pydefect 0.10.1 for the correction", "known_error": "This sort of defect wasn't checked systematically, but donors' levels deeper than 0.1 eV were 0.3 eV from measured ones on average, and anion vacancies' 0.5 eV; any level at which the 4f shell of Sm gains or loses an electron is missing, and so is any charge that needs one."}, "notes": ["Charges from +1 to −1 were calculated, in a supercell of 48 atoms whose images lie 10.6 Å apart. There, at one mean-value k-point, away from Γ, VASP relaxed twelve defect structures with PBEsol, and then, with r²SCAN, the best at each charge that the defect held. A relaxation stops, often at its first step in the second functional, once it is predicted to gain under 4 meV more in the first or 8 meV in the second, and that gain is counted. One that runs out of steps may have up to 50 meV left. The size correction (after Kumagai and Oba) uses a static permittivity of 9.2 to 9.3 by axis.", "VASP then ran HSE06 on four of the defect's structures and on the perfect cell, with the atoms held. Those are the states that were stable in r²SCAN or might become so, and the hybrid hasn't tested any other charge. The valence-band top is the perfect cell's highest level, moved by r²SCAN's step from its k-point to the true top, and the gap of 2.8 eV is HSE06's by our DFT code. These values leave out spin–orbit coupling, which hardly changes the ground state's gap.", "The 4f electrons of Sm are held in the core, so any band edge, level or trapping that they would bring is left out.", "Only the nearest neighbours are listed, so longer bonds may be left out.", "The remaining notes are on the crystal's structure and ground state.", "The gap in r²SCAN is typically 20 to 30% too narrow, by our tests."], "caution": "Some of these results are doubtful; see the notes after them.", "structure": {"cell": {"a": 5.691, "c": 11.155}, "sites": [["Mg", "4d", 0, 0.5, 0.25], ["Hg", "2a", 0, 0, 0], ["Zn", "2b", 0, 0, 0.5], ["S", "8i", 0.2326, 0.2326, 0.374]], "relaxed_in": "r²SCAN", "starting_structure": "a calculated one from the Alexandria database"}, "values": {"host_band_gap_eV": 2.79, "stable_charges": [1, 0], "transition_levels": [{"charges": "+1/0", "above_valence_band_eV": 2.75, "below_conduction_band_eV": 0.04, "kind": "shallow donor"}]}, "ground_state": {"method": "r²SCAN", "program": "our DFT code", "energy_above_hull_meV_per_atom": 29, "magnetic_order": "none"}, "notes_on_the_results": {"notes": ["As the Fermi level rises through the gap, the defect's charge goes from +1 to 0. (+1/0) is shallow: no deeper state of its electron was found, and a hydrogen-like model with a calculated band mass of 0.23 free-electron masses binds it by roughly 0.037 eV. No negative state was found to be stable in the gap (though the crossing (+1/−1) lies only 0.15 eV inside the conduction band).", "Counting from the valence-band top, the study from r²SCAN's energies, in the same gap, has (+1/0) shallow, about 0.037 eV from the conduction-band bottom by a hydrogen-like model.", "At a charge of +1, it has 4 S at 2.67 Å, where Hg had 4 S at 2.57 Å.", "A shallow level's depth isn't the hybrid's own, since the model takes its mass and permittivity from the study in r²SCAN. HSE06 often makes so wide a gap too narrow, by a few tenths of an eV or, in the widest, by over 2 eV, so levels may lie further from one edge or both than is given, and one just inside the true gap may be missed."]}, "run_times": {"this_property": ["Our DFT code, r²SCAN single point (8 atoms, 75 k-points): 4 s on 4 vCPUs (AMD EPYC).", "Our DFT code, HSE06 single point (8 atoms, 75 k-points): 25 s on 16 vCPUs (AMD EPYC).", "Our DFT code, r²SCAN single point with band energies (8 atoms, 5×5×5 k-mesh, bands at 4 k-points): 6 s on 4 vCPUs (AMD EPYC).", "Our DFT code, r²SCAN DFPT Γ-point phonons, permittivity and Born charges with their ground state (8 atoms, 75 k-points, further k-points of its own for the field's response): 23 s on 16 vCPUs (AMD EPYC).", "pydefect, finite-size charge corrections, 20 runs: 2 to 4 s each on 4 vCPUs, summing to 52 s.", "Its runs, timed or not, include those on the perfect crystal, and the semilocal search for the defect's structures."]}}